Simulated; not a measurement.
{"formula": "CaBiO3", "space_group": "P2_1/c", "property": "dielectric response", "method": {"name": "r²SCAN perturbation theory, at 0 K", "program": "dft", "known_error": "In our tests of r²SCAN on salts of Pb or Bi, without spin–orbit coupling, no electronic permittivity under 10 was compared with a measurement."}, "notes": ["The indices and the reflectance, at normal incidence, hold well below the gap and above the vibrations, and the polarisability is by Clausius and Mossotti's relation. A single permittivity is a mean over directions, and the single index and the reflectance follow from the mean electronic permittivity. The principal indices are listed lowest first, and the birefringence is their spread.", "Tensors have x along a and y in the plane of a and b, and a Born tensor is that of the atom at its site's listed position, with a row for each direction of the field. An element's sites are numbered in the structure's order.", "The listed frequencies are harmonic, at Γ and transverse, with each degenerate set given once, and a negative one is imaginary. Stability away from Γ wasn't calculated.", "The remaining notes are on the crystal's structure and ground state.", "With spin–orbit coupling a gap in r²SCAN is usually too narrow, so it needn't be nearer the real one than the gap without."], "caution": "Some of these results are doubtful; see the notes after them.", "values": {"static_permittivity": null, "electronic_permittivity": 6.32, "ionic_permittivity": null, "refractive_index": 2.51, "principal_refractive_indices": [2.442, 2.509, 2.586], "birefringence": 0.145, "reflectance_below_the_gap": 0.185, "electronic_polarisability_Å3_per_formula_unit": 11.0, "static_permittivity_tensor": null, "electronic_permittivity_tensor": [[6.29, 0, -0.02], [0, 6.69, 0], [-0.02, 0, 5.96]], "born_charges_e": [{"site": "Ca", "mean": 2.44, "tensor": [[2.47, 0.1, 0.05], [0.31, 2.51, -0.09], [-0.04, -0.04, 2.32]]}, {"site": "Bi1", "mean": 4.89, "tensor": [[4.79, 0.41, -0.56], [-0.26, 5.17, 0.45], [0.54, 0.52, 4.71]]}, {"site": "Bi2", "mean": 5.48, "tensor": [[5.52, 0.68, 1.24], [-0.84, 5.61, 0.04], [-0.96, -0.62, 5.32]]}, {"site": "O1", "mean": -2.53, "tensor": [[-2.99, 1.09, -0.28], [1.25, -2.89, -0.01], [0.01, 0.05, -1.7]]}, {"site": "O2", "mean": -2.59, "tensor": [[-2.64, -1.05, -0.23], [-1.05, -3.31, -0.24], [0.04, -0.34, -1.81]]}, {"site": "O3", "mean": -2.51, "tensor": [[-2.0, 0.04, 0.13], [0.27, -1.7, 0.05], [0.2, 0.14, -3.83]]}], "infrared_active_frequencies_cm-1": [-44, 45, 65, 79, 85, 99, 106, 116, 130, 137, 137, 159, 167, 172, 206, 213, 228, 249, 252, 256, 284, 286, 294, 328, 338, 369, 390, 416, 427, 454, 462, 468, 477], "permittivity_that_each_adds": null, "other_optical_frequencies_cm-1": [79, 101, 125, 173, 176, 200, 204, 246, 250, 252, 279, 280, 339, 352, 371, 382, 391, 418, 463, 493, 494, 553, 554, 572], "highest_polar_longitudinal_frequency_cm-1": 582}, "structure": {"cell": {"a": 5.744, "b": 6.015, "c": 10.08, "beta": 124.4}, "sites": [["Ca", "4e", 0.2279, 0.0565, 0.7443], ["Bi", "2a", 0, 0, 0], ["Bi", "2d", 0.5, 0, 0.5], ["O", "4e", 0.1396, 0.1805, 0.4396], ["O", "4e", 0.2457, 0.7087, 0.4212], ["O", "4e", 0.397, 0.0693, 0.265]], "relaxed_in": "r²SCAN", "starting_structure": "a calculated one from the Materials Project"}, "ground_state": {"method": "r²SCAN", "program": "dft", "energy_above_hull_meV_per_atom": 20, "magnetic_order": "none"}, "notes_on_the_results": {"notes": ["The static permittivity is too unsure to count as a result. A vibration at Γ is imaginary, at 44i cm⁻¹, so in r²SCAN the crystal would distort, unless zero-point motion or heat holds it. The ions' response holds only at a minimum. Moving the atoms along the vibration at 44i cm⁻¹ would lower the space group to Pc. From the electrons and the real vibrations alone, the static permittivity would be 29.6 along b, and from 24.0 to 26.3 in the plane of a and c, with a mean of 26.6.", "The lowest optical vibration's kinetic energy is 63% O, 21% Bi and 16% Ca, and the highest one's 100% O.", "By site, the lowest vibration's kinetic energy is 39% O1, 22% O2, 16% Ca and 15% Bi2.", "With so narrow a gap the electronic permittivity can be far off.", "The structure's symmetry forbids piezoelectricity.", "The remaining notes are on the crystal's structure and ground state.", "The crystal lies 20 meV per atom above another structure of this formula, one from OQMD in space group R3.", "At its size, the gap in r²SCAN is typically 20 to 40% too narrow, by our tests, and can be under half the real one."]}, "run_times": {"this_property": ["r²SCAN DFPT Γ-point phonons, permittivity and Born charges with their ground state (20 atoms, 60 k-points, further k-points of its own for the field's response): 1.8 min on 16 vCPUs (AMD EPYC)."]}}